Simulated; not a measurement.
{"formula": "BiOBr", "space_group": "P4/nmm", "property": "an insulator's quasiparticle gap, as photoemission measures it", "method": {"name": "G₀W₀, starting from the crystal as relaxed in r²SCAN+rVV10", "program": "dft", "settings": {"start": "HSE06"}, "as_run": ["G₀W₀ from HSE06, by the DFT code, on the structure that r²SCAN+rVV10 relaxed in the DFT code, with the screening's full dependence on frequency and without spin–orbit coupling or phonons."], "by_quantity": ["band gap, least direct gap: G₀W₀ from HSE06"], "in_general": "One step of many-body perturbation theory corrects a starting functional's band edges for screened exchange and correlation. Excitons, phonons and spin–orbit coupling, which usually lower absorption edges, are left out. Started from r²SCAN it averaged 0.1 eV above 24 simple solids' measured gaps, and started from HSE06 0.3, scattering by 0.2. From r²SCAN, shallow filled d levels left gaps too narrow, by 1.4 eV in CuCl and 0.5 in ZnO, probably partly because our basis is incomplete. The DFT code calculates the quasiparticle levels. Our own scripts extrapolate them in plane waves and k-points, interpolate the corrections onto the crystal's denser bands, and for heavy atoms may estimate spin–orbit coupling from its effect in r²SCAN."}, "notes": ["G₀W₀ from HSE06, by the DFT code, on the structure that r²SCAN+rVV10 relaxed in the DFT code, with the screening's full dependence on frequency and without spin–orbit coupling or phonons."], "caution": "Some of these results are doubtful; see the notes after them.", "structure": {"origin_choice": 2, "cell": {"a": 3.919, "c": 8.161}, "sites": [["Bi", "2c", 0.25, 0.25, 0.1525], ["O", "2a", 0.75, 0.25, 0], ["Br", "2c", 0.25, 0.25, 0.6576]], "relaxed_in": "r²SCAN+rVV10", "starting_structure": "a measured one from the Crystallography Open Database"}, "values": {"band_gap_by_G₀W₀_from_HSE06_in_eV": 3.76, "least_direct_gap_by_G₀W₀_from_HSE06_in_eV": 4.14, "excess_of_the_least_direct_gap_over_the_band_gap_by_G₀W₀_from_HSE06_in_eV": 0.38}, "notes_on_the_results": {"notes": ["Band gap by G₀W₀: 3.76 eV, indirect, from a point near k = (0.4, 0, 0.5) to Z. The least direct gap is 4.14 eV, at Z. Here k is in the reciprocal axes of the conventional cell.", "In HSE06, G₀W₀'s two edge states lie 3.09 eV apart. With bare exact exchange in place of HSE06's exchange and correlation they would lie 9.1 eV apart, so screening takes back 5.3 eV. The quasiparticles' weights Z are 0.79 at the top and 0.84 at the bottom.", "Convergence: 64 k-points, with the screening and the empty bands cut off at 100 eV, give an unconverged 3.39 eV. Extrapolating the mesh, from 16 and 64 points, changes that by −0.01 eV. Extrapolating the basis, by runs with harder PAW files and cutoffs of up to 260 eV on a coarser mesh, from r²SCAN, and by a remainder that is fitted to higher cutoffs in small cells, changes it by +0.38 eV. An edge lies between the mesh's points, where the correction is interpolated. The numerical error is about ±0.10 eV, mostly from the basis.", "Spin–orbit coupling narrows r²SCAN's gap by 0.35 eV."], "on_the_method": {"caveats": ["An edge lies between the mesh's points, where the correction is interpolated. The numerical error is about ±0.10 eV, mostly from the basis."], "uncertainty_of_the_calculation": {"band gap": "0.1 eV"}}}, "run_times": {"this_calculation": ["G₀W₀@HSE06 quasiparticle energies with their ground state, 2 runs (6 atoms, 313 bands, 100 eV screening cutoff): 61 s (16 k-points) and 4.8 min (64 k-points) on 4 vCPUs (AMD EPYC).", "G₀W₀@r²SCAN quasiparticle energies with their ground state, 4 runs (6 atoms, 4 k-points): from 6 s (313 bands, 100 eV screening cutoff) to 2.1 min (1,239 bands, 260 eV screening cutoff) on 4 vCPUs (AMD EPYC), summing to 3.1 min.", "r²SCAN+rVV10 single point with band energies (6 atoms, 64 k-points, bands at 6 k-points): 5 s on 4 vCPUs (AMD EPYC).", "r²SCAN single point, 2 runs (6 atoms): 2 s (64 k-points) and 4 s (294 k-points) on 4 vCPUs (AMD EPYC).", "r²SCAN single point with band energies, 3 runs (6 atoms, 64 k-points): from 3 s (bands at 2 k-points) to 6 s (bands at 71 k-points) on 4 vCPUs (AMD EPYC), summing to 13 s.", "r²SCAN+SOC single point with band energies (6 atoms, 64 k-points, with a search for the band edges over many further k-points): 20 s on 16 vCPUs (AMD EPYC).", "Together these used 42 vCPU-minutes."]}}